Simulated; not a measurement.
{"formula": "CaMg4Si3", "space_group": "P4/mmm", "property": "orbital make-up of the electronic states", "method": {"name": "r²SCAN, with Löwdin's projections of the states", "program": "our DFT code", "known_error": "In our tests on 61 crystals, our DFT code and VASP agreed within 0.05 eV on a centre and 1 point on a share nine times in ten, but another choice of orbitals often changes a share by 10 to 60% of itself, and typically moves a centre by 0.1 eV, or by 0.3 for an early metal's d and 0.7 for a metal's p."}, "notes": ["Our DFT code projects the states on free atoms' orbitals, made orthogonal by Löwdin's method, and our own script averages over energy, so counts and shares are approximate.", "A shell's centre is the mean energy of the middle 80% of its filled states, over all its element's atoms, and its marks are the means around their 10% and 90% points. Its count includes its share of the bonds, so a formally empty shell has one too.", "Energies are from the Fermi level, and states are counted down to −17 eV. A shell may have gaps between its marks, so its centre is a mean and needn't be a level. Weight in a distant band can pull a mark far out, and the centre too.", "Densities of states are of both spins, and are converged to about 5%, except beside narrow peaks and in dips. Those at the Fermi level are averaged over about 0.1 eV, so beside a steep edge they take in its tail.", "The rest of the states lies in shells that aren't named, such as most elements' outer s, or in no orbital, as between the atoms. Most metals' empty p shells aren't projected on, so their neighbours' counts and shares take in part of that weight.", "The empty d shell of Ca is projected on for the shares, and not for the counts.", "The d shell of Ca is wide enough to take in part of the neighbours' states, so its weight at the Fermi level can be too high."], "values": {"filled_shells": {"Si 3p": {"electrons_per_atom": 4.3, "centre_eV": -2.76, "lower_mark_eV": -5.1, "upper_mark_eV": -0.9}}, "states_at_the_fermi_level_per_eV_per_atom": 0.18, "mean_states_per_eV_per_atom_in_ranges_from_the_fermi_level": {"−1.5 to 0 eV": 0.25, "−0.3 to 0 eV": 0.2, "0 to 0.3 eV": 0.11, "0 to 1.5 eV": 0.32}, "shares_at_the_fermi_level_percent": {"Si 3p": 59, "Ca 3d": 10, "the rest": 32}, "states_at_the_fermi_level_per_eV_per_atom_of_its_element": {"Ca 3d": 0.14, "Si 3p": 0.28}}, "structure": {"cell": {"a": 4.436, "c": 8.668}, "sites": [["Ca", "1a", 0, 0, 0], ["Mg", "4i", 0, 0.5, 0.316], ["Si", "1b", 0, 0, 0.5], ["Si", "2h", 0.5, 0.5, 0.1374]], "relaxed_in": "r²SCAN", "starting_structure": "a calculated one from the Alexandria database"}, "ground_state": {"method": "r²SCAN", "program": "our DFT code", "energy_above_hull_meV_per_atom": 23, "magnetic_order": "none"}, "notes_on_the_results": {"notes": ["Within 1.5 eV of the Fermi level the density of states, per eV and atom and averaged over about 0.1 eV, is highest (0.53) at +1.15 eV. Within 1.5 eV of the Fermi level it is lowest (0.10) at +0.15 eV."]}, "run_times": {"this_property": ["Our DFT code, r²SCAN single point with density of states, 2 runs (8 atoms, 256 k-points, 1,800-point k-mesh for the density of states): 8 to 9 s each on 16 vCPUs (AMD EPYC).", "Of these, the runs added for the analysis of the shells (methods run: r²SCAN) used 2.1 vCPU-minutes.", "Of these, the runs added for the analysis of the Fermi level (methods run: r²SCAN) used 2.4 vCPU-minutes.", "A calculation may also rest on runs that weren't added for it."]}}